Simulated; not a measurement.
{"formula": "K2Mn3Br8", "space_group": "C2/m", "property": "orbital make-up of the electronic states", "method": {"name": "r²SCAN+U+rVV10 (U = 1.7 eV on Mn), with Löwdin's projections of the states", "program": "our DFT code", "known_error": "In our tests on eleven compounds of Cr to Ni, VASP's U, which acts on other orbitals than our DFT code's, gave the d states 1 to 9 points more of the valence edge, in one made the lowest empty state another band's, and moved the d states' centre up by up to 0.4 eV and the anion's p down by up to 0.6 in the five where those were compared, while another choice of orbitals often changes a share by 10 to 60% of itself."}, "notes": ["Our DFT code projects the states on free atoms' orbitals, made orthogonal by Löwdin's method, and our own script averages over energy, so counts and shares are approximate.", "A shell's centre is the mean energy of the middle 80% of its filled states, over all its element's atoms, and its marks are the means around their 10% and 90% points. Its count includes its share of the bonds, so a formally empty shell has one too.", "Energies are from the valence-band top, and states are counted down to −12 eV, or −17 for K 3p and Br 4p. A shell may have gaps between its marks, so its centre is a mean and needn't be a level. Weight in a distant band can pull a mark far out, and the centre too.", "The U lowers the filled states of the shell that it acts on and raises the empty ones, so these figures depend on its size.", "The shares of the highest filled and the lowest empty state are means over any states that are degenerate with them. Those within 0.3 eV can differ, since a flatter band nearby can outweigh that state.", "The rest of the states lies in shells that aren't named, such as most elements' outer s, or in no orbital, as between the atoms. At the lowest empty state it is so large that the named shells are a poor description. Most metals' empty p shells aren't projected on, so their neighbours' counts and shares take in part of that weight.", "These states are calculated without spin–orbit coupling, which would split Br 4p.", "The remaining notes are on the crystal's structure and ground state.", "In our tests on five chlorides and bromides, the gap in r²SCAN with a U was up to 1.5 eV too narrow.", "r²SCAN+U+rVV10 can choose the wrong magnetic order, or give one to a crystal that really has none."], "values": {"filled_shells": {"K 3p": {"electrons_per_atom": 6.0, "centre_eV": -12.42, "lower_mark_eV": -12.5, "upper_mark_eV": -12.3}, "Mn 3d": {"electrons_per_atom": 5.2, "centre_eV": -3.18, "lower_mark_eV": -4.0, "upper_mark_eV": -1.1}, "Br 4p": {"electrons_per_atom": 5.6, "centre_eV": -1.91, "lower_mark_eV": -3.6, "upper_mark_eV": -0.6}}, "shares_within_0.3_eV_of_the_valence_band_top_percent": {"Br 4p": 76, "Mn 3d": 22, "the rest": 1}, "shares_within_0.3_eV_of_the_conduction_band_bottom_percent": {"Mn 3d": 85, "Br 4p": 2, "the rest": 13}, "shares_of_the_highest_filled_state_percent": {"Br 4p": 76, "Mn 3d": 23, "the rest": 1}, "shares_of_the_lowest_empty_state_percent": {"Mn 3d": 24, "Br 4p": 3, "the rest": 72}}, "structure": {"cell": {"a": 15.614, "b": 7.92, "c": 6.884, "beta": 107.55}, "sites": [["K", "4i", 0.2604, 0, 0.8324], ["Mn", "2a", 0, 0, 0], ["Mn", "4h", 0, 0.2603, 0.5], ["Br", "4i", 0.1009, 0, 0.4001], ["Br", "4i", 0.3907, 0, 0.5533], ["Br", "8j", 0.0986, 0.2371, 0.8933]], "relaxed_in": "r²SCAN+U+rVV10 (U = 1.7 eV on Mn)", "starting_structure": "a calculated one from the Alexandria database"}, "ground_state": {"method": "r²SCAN+U+rVV10", "program": "our DFT code", "energy_above_hull_meV_per_atom": 33, "magnetic_order": "antiferromagnetic"}, "notes_on_the_results": {"notes": ["The highest energy at which K 3p holds most of the states is −12.29 eV, and the next band begins 7.95 eV above that."]}, "run_times": {"this_property": ["Our DFT code, r²SCAN+U+rVV10 single point with density of states (26 atoms, 36 k-points, 252-point k-mesh for the density of states, spin-polarised): 5.6 min on 16 vCPUs (Intel Xeon)."]}}